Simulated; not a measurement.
{"formula": "HfO2", "space_group": "Pbca", "property": "Seebeck coefficient against doping and temperature", "of": {"carriers": "holes"}, "method": {"name": "Boltzmann equation at a constant relaxation time, on r²SCAN's bands with spin–orbit coupling", "program": "The DFT code and BoltzTraP2 26.3.1", "known_error": "In our only tests with gaps over 1 eV in r²SCAN, on three oxides and TiCoSb, whose gaps reach 2.2 eV, it fell short of all 14 measured coefficients, typically by a third. Our checks add no k-points between the lines that a note describes, so a value can occasionally be off by several times what they show, above all where many bands cross near an edge, as in a supercell."}, "notes": ["Each mass is that of one parabolic band with as many holes and the same conductivity or Seebeck coefficient.", "While one sign of carrier conducts, the coefficient depends on how the relaxation time changes with energy, and not on its length. The second set of values has scattering in proportion to the density of states, which in doped crystals missed measurements by more, nearly always falling short, and sometimes had the wrong sign.", "Doping only moves the Fermi level in the static crystal's bands, which is crude at 10²¹ per cm³. Phonon drag and polarons are left out, and whether the crystal can be so doped or so heated isn't calculated.", "The remaining notes are on the crystal's structure and ground state.", "A crystal with this formula and space group has been made, but this one began from another, predicted structure, and needn't have the same arrangement of atoms.", "The gap in r²SCAN is typically 20 to 30% too narrow, by our tests."], "caution": "Some of these results are doubtful; see the notes after them.", "structure": {"cell": {"a": 5.162, "b": 5.293, "c": 10.143}, "sites": [["Hf", "8c", 0.041, 0.1575, 0.138], ["O", "8c", 0.1716, 0.6642, 0.5329], ["O", "8c", 0.2471, 0.5878, 0.7761]], "relaxed_in": "r²SCAN", "starting_structure": "a calculated one from the Materials Project"}, "values": {"net_doping_per_cm3": [1e+18, 1e+19, 1e+20, 1e+21], "seebeck_coefficient_microvolt_per_K": {"300 K": [700, 501, 303, 106], "600 K": [753, 555, 356, 156], "900 K": [784, 586, 387, 188]}, "seebeck_coefficient_with_scattering_by_density_of_states_microvolt_per_K": {"300 K": [684, 486, 292, 109], "600 K": [748, 549, 351, 150], "900 K": [771, 572, 374, 171]}, "seebeck_coefficient_by_axis_microvolt_per_K": {"a": {"300 K": [699, 500, 302, 102], "600 K": [749, 550, 352, 151], "900 K": [779, 580, 382, 182]}, "b": {"300 K": [707, 509, 311, 114], "600 K": [760, 562, 363, 161], "900 K": [786, 588, 389, 188]}, "c": {"300 K": [623, 425, 229, 64], "600 K": [724, 526, 331, 174], "900 K": [882, 684, 490, 334]}}, "conductivity_over_relaxation_time_1e18_per_ohm_m_s": {"300 K": [0.0097, 0.097, 0.98, 10], "600 K": [0.01, 0.1, 1.0, 10], "900 K": [0.0098, 0.098, 0.98, 9.7]}, "conductivity_over_relaxation_time_by_axis_1e18_per_ohm_m_s": {"a": {"300 K": [0.017, 0.17, 1.7, 18], "600 K": [0.017, 0.17, 1.7, 17], "900 K": [0.017, 0.17, 1.7, 16]}, "b": {"300 K": [0.011, 0.11, 1.1, 12], "600 K": [0.012, 0.12, 1.2, 13], "900 K": [0.012, 0.12, 1.2, 12]}, "c": {"300 K": [0.00091, 0.0091, 0.083, 0.47], "600 K": [0.00058, 0.0058, 0.056, 0.46], "900 K": [0.00065, 0.0065, 0.065, 0.68]}}, "fermi_level_below_the_valence_band_top_eV": {"300 K": [-0.14, -0.08, -0.02, 0.07], "600 K": [-0.34, -0.22, -0.09, 0.05], "900 K": [-0.54, -0.36, -0.18, 0.02]}, "conductivity_mass_in_electron_masses": {"300 K": [2.9, 2.9, 2.9, 2.7], "600 K": [2.8, 2.8, 2.8, 2.8], "900 K": [2.9, 2.9, 2.9, 2.9]}, "seebeck_mass_in_electron_masses": {"300 K": [4.9, 4.9, 4.8, 3.9], "600 K": [3.7, 3.7, 3.7, 3.2], "900 K": [3.2, 3.2, 3.1, 2.9]}, "highest_power_factor_over_relaxation_time_1e10_W_per_m_K2_s": {"300 K": 14, "600 K": 25, "900 K": 34}, "doping_at_that_power_factor_per_cm3": {"300 K": 5e+20, "600 K": 8e+20, "900 K": 1e+21}, "seebeck_coefficient_at_that_power_factor_microvolt_per_K": {"300 K": 165, "600 K": 176, "900 K": 188}, "gap_of_these_bands_eV": 4.55}, "ground_state": {"method": "r²SCAN", "program": "dft", "energy_above_hull_meV_per_atom": 10, "magnetic_order": "none"}, "notes_on_the_results": {"notes": ["The bands have a gap of 4.55 eV, against a gap of 4.56 eV without spin–orbit coupling.", "Within 0.3 eV of their top, the valence bands have maxima at Γ (one valley) and at the zone-boundary point k = (0, 0, 0.5) (one valley, 0.03 eV lower). Here k is in the reciprocal axes of the conventional cell. Valleys with a barrier of under 15 meV between them count as one. Where two bands cross, the interpolation can make the crossing look like a valley.", "The sums count the calculated bands' states within 1.2 eV of the band edges, with BoltzTraP2's limit on the Fermi function's argument (fd._FD_XMAX) set to 60. For the second set, our script finds the mean squared velocity at each energy in bins of 0.005 meV, on up to eight randomly shifted k-meshes.", "BoltzTraP2 interpolated the bands from 282 k-points that symmetry leaves distinct, and misses further points near the edges by about 1 meV. The crystal's lattice planes lie up to 10.1 Å apart, so each k-point near a band edge was put on a line of 12 across the zone, at right angles to those planes. As a check, the sums were repeated with lines of half as many, and with a Fourier series that is smoother from one line to the next, each time with other random shifts. That changes the given tables of Seebeck coefficients and conductivities by 3% or less, with a coefficient's size taken as at least 86 μV/K and at most 500.", "The values without an axis are for grains of all orientations side by side. It can conduct under 5% as well along c as it does at best, so the coefficient there is of little use.", "The highest power factor is sought among the dopings of 10¹⁷ to 10²¹ per cm³ that give the coefficient the carriers' own sign, and leave the Fermi level within 0.5 eV of the gap. At 900 K it is still rising at one of those limits.", "The remaining notes are on the crystal's structure and ground state.", "The crystal lies 10 meV per atom above another structure of this formula, a measured one (COD 1528988) in space group P2_1/c."]}, "run_times": {"this_property": ["r²SCAN+SOC single point with band energies, 3 runs (24 atoms, 36 k-points): from 32 s (bands at 14 k-points) to 70 s (bands at 36 k-points) on 16 vCPUs, summing to 2.4 min.", "r²SCAN+SOC single point with band energies, 2 runs (24 atoms, 36 k-points, bands at 98 k-points): 2.9 to 3.5 min each on 16 vCPUs (Intel Xeon).", "BoltzTraP2, band interpolation and Boltzmann transport, 3 runs (24 atoms, 19 bands): from 25 s (282 irreducible k-points) to 44 s (183 irreducible k-points) on 4 vCPUs (AMD EPYC), summing to 1.7 min.", "BoltzTraP2, band interpolation and search for valleys (24 atoms, 19 bands, 92 irreducible k-points): 2 s on 4 vCPUs (AMD EPYC).", "Together these used 2.4 vCPU-hours."]}}